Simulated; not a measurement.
{"formula": "BaPtBiSb", "space_group": "Cmcm", "property": "Mössbauer parameters", "of": {"nucleus": "121Sb"}, "method": {"name": "r²SCAN+rVV10", "program": "dft", "known_error": "In our tests its isomer shifts missed 16 measured ones by 0.5 mm/s on average, and its quadrupole couplings missed 83 measured ones of various elements, three of them Sb's, by 10% in the median."}, "notes": ["The parameters are for atoms at rest. Velocities are for the γ ray of 37.13 keV. The coupling is eQVzz, for the ground level's tabulated quadrupole moment Q of −543 mb (Stone, IAEA, INDC(NDS)-0833, 2021).", "The isomer shift is against InSb, from the density at the nucleus by a straight line that is fitted to the measured shifts of 16 sites. In our tests that line put InSb itself at +0.47 mm/s, and not at zero. How well it ranks similar crystals hasn't been tested.", "Spin–orbit coupling is left out, which can move the gradients at and beside Pt, Bi and Sb. In our tests it moved some heavy elements' by next to nothing, and Bi's in Bi₂Se₃ by over half."], "structure": {"cell": {"a": 4.933, "b": 18.672, "c": 5.059}, "sites": [["Ba", "4c", 0, 0.1044, 0.25], ["Pt", "4c", 0, 0.3192, 0.25], ["Bi", "4c", 0, 0.7486, 0.25], ["Sb", "4c", 0, 0.4596, 0.25]], "relaxed_in": "r²SCAN+rVV10", "starting_structure": "a calculated one from the Open Quantum Materials Database"}, "values": {"sites": {"Sb": {"isomer_shift_mm_per_s": -0.46, "quadrupole_coupling_mm_per_s": -13.83, "Vzz_1e21_V_per_m2": 31.5, "asymmetry": 0.7, "Vzz_axis": "along c"}}}, "ground_state": {"method": "r²SCAN+rVV10", "program": "dft", "energy_above_hull_meV_per_atom": 35, "magnetic_order": "none"}, "notes_on_the_results": {"notes": ["By Löwdin's projections, Sb's valence shell holds 1.62 s and 3.48 p electrons, of which the p orbital along the axis of Vzz holds 0.94 electrons, and the two across it 1.27 each on average. These counts move charge from anions to cations, so they compare only between sites with like neighbours, and to about 0.03 electron. In our tests such counts followed large changes of a gradient, but not always those of about 10%. In a few test crystals an s electron was worth about −19 mm/s of shift, and a p electron +1.", "The remaining notes are on the crystal's structure and ground state.", "The crystal lies 35 meV per atom above another structure of this formula, one from OQMD in space group Cmcm too but with its atoms arranged differently."]}, "run_times": {"this_property": ["r²SCAN+rVV10 single point with electric field gradients, 2 runs (8 atoms): 26 s (972 k-points) and 36 s (1,728 k-points) on 16 vCPUs (Intel Xeon).", "r²SCAN+rVV10 single point (8 atoms, 400 k-points): 9 s on 16 vCPUs (AMD EPYC).", "Together these used 19 vCPU-minutes."]}}